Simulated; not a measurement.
{"formula": "PbSe2", "space_group": "I4/mcm", "property": "shifts of the vibrations at Γ with pressure", "method": {"name": "harmonic modes at Γ, from force constants by displacements in r²SCAN+rVV10, in cells with 2% less and more volume, with the shape and atoms relaxed", "program": "The DFT code, with our own scripts for the modes and their slopes", "known_error": "In our only test on a metal, Sb, the slope was nearly twice the measured one, while in 14 insulators without moments, half of 62 measured slopes, all under 10 cm⁻¹ per GPa, were met within 0.4."}, "notes": ["A Grüneisen parameter is −d ln ν/d ln V, and a slope is that times the frequency over the bulk modulus, both at zero pressure and 0 K.", "A line whose frequency is imaginary or zero is given no shift.", "Under 50 cm⁻¹ neither a Grüneisen parameter nor a slope counts as a value, since a small error in the forces can change them much.", "In our tests, two codes' Grüneisen parameters differed by up to 0.15 for lines above 170 cm⁻¹, and mostly by up to 0.4 for those from 90 to 150, and none under 90 was compared. For a line near 90 cm⁻¹ that pressure softens fast, they were −5.9 and −4.4.", "A negative frequency is an imaginary one.", "The k-points can move a metal's low modes far: in our tests a denser mesh raised one by half in one metal, and made a large imaginary one real in another.", "The vibrations are calculated without spin–orbit coupling, which can shift them with such heavy atoms."], "caution": "Some of these results are doubtful; see the notes after them.", "values": {"highest_mode_slope_cm-1_per_GPa": null, "highest_mode_gruneisen_parameter": null, "least_gruneisen_parameter_of_modes_from_50_cm-1": null, "modes": [{"frequency_cm-1": -21, "symmetry": "A2g", "allowed_in": "neither Raman nor infrared", "gruneisen_parameter": null, "slope_cm-1_per_GPa": null, "kinetic_energy_and_motion": "Se 86%; turns Se₂ groups"}, {"frequency_cm-1": 33, "symmetry": "Eg", "allowed_in": "Raman", "gruneisen_parameter": null, "slope_cm-1_per_GPa": null, "kinetic_energy_and_motion": "Pb 92%"}, {"frequency_cm-1": 50, "symmetry": "A2u", "allowed_in": "infrared", "gruneisen_parameter": null, "slope_cm-1_per_GPa": null, "kinetic_energy_and_motion": "Se 57%, Pb 43%; shifts Se₂ groups"}, {"frequency_cm-1": 58, "symmetry": "Eu", "allowed_in": "infrared", "gruneisen_parameter": null, "slope_cm-1_per_GPa": null, "kinetic_energy_and_motion": "Se 57%, Pb 43%; shifts Se₂ groups"}, {"frequency_cm-1": 69, "symmetry": "A2g", "allowed_in": "neither Raman nor infrared", "gruneisen_parameter": null, "slope_cm-1_per_GPa": null, "kinetic_energy_and_motion": "Pb 86%"}, {"frequency_cm-1": 95, "symmetry": "B1u", "allowed_in": "neither Raman nor infrared", "gruneisen_parameter": null, "slope_cm-1_per_GPa": null, "kinetic_energy_and_motion": "Se 100%; shifts Se₂ groups"}, {"frequency_cm-1": 101, "symmetry": "Eg", "allowed_in": "Raman", "gruneisen_parameter": null, "slope_cm-1_per_GPa": null, "kinetic_energy_and_motion": "Se 92%; turns Se₂ groups"}, {"frequency_cm-1": 106, "symmetry": "Eu", "allowed_in": "infrared", "gruneisen_parameter": null, "slope_cm-1_per_GPa": null, "kinetic_energy_and_motion": "Se 100%; shifts Se₂ groups"}, {"frequency_cm-1": 139, "symmetry": "B1g", "allowed_in": "Raman", "gruneisen_parameter": null, "slope_cm-1_per_GPa": null, "kinetic_energy_and_motion": "Se 100%; turns Se₂ groups"}, {"frequency_cm-1": 259, "symmetry": "A1g", "allowed_in": "Raman", "gruneisen_parameter": null, "slope_cm-1_per_GPa": null, "kinetic_energy_and_motion": "Se 100%; stretches Se–Se"}, {"frequency_cm-1": 273, "symmetry": "B2g", "allowed_in": "Raman", "gruneisen_parameter": null, "slope_cm-1_per_GPa": null, "kinetic_energy_and_motion": "Se 100%; stretches Se–Se"}], "bulk_modulus_GPa": 53, "percent_change_of_axes_for_1_percent_of_volume": {"a": 0.26, "c": 0.47}}, "structure": {"cell": {"a": 6.445, "c": 7.728}, "sites": [["Pb", "4a", 0, 0, 0.25], ["Se", "8h", 0.1303, 0.6303, 0]], "relaxed_in": "r²SCAN+rVV10", "starting_structure": "a calculated one from the Materials Project"}, "ground_state": {"method": "r²SCAN+rVV10", "program": "dft", "energy_above_hull_meV_per_atom": 30, "magnetic_order": "none"}, "notes_on_the_results": {"notes": ["If it's really a metal, free electrons largely hide the infrared lines.", "An imaginary frequency means that in r²SCAN+rVV10 the crystal would distort along that vibration. Moving the atoms along the vibration at 21i cm⁻¹ would lower the space group to I4/m.", "No shift counts as a value, since the structure is unstable as calculated.", "Its harmonic spectrum, by frozen waves, has a mode of 20i cm⁻¹ at Γ, so the crystal may distort at 0 K, and all of this is for the undistorted structure.", "The remaining notes are on the crystal's structure and ground state.", "The ground state's bands, in r²SCAN+rVV10, touch or overlap only slightly, and that functional can close a real gap."]}, "run_times": {"this_property": ["r²SCAN+rVV10 relaxation in a fixed cell, 7 runs (6 atoms, 256 k-points): from 10 s (1 step) to 18 s (3 steps) on 4 vCPUs (AMD EPYC), summing to 91 s.", "r²SCAN+rVV10 finite-difference Γ-point phonons with their ground state, 3 runs (6 atoms, 576 k-points): 86 to 89 s each on 16 vCPUs (AMD EPYC), summing to 4.3 min.", "Together these used 76 vCPU-minutes."]}}